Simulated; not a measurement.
{"formula": "CuTa2O6", "space_group": "Pmmm", "property": "band gap", "method": {"name": "HSE06, without phonons or spin–orbit coupling, but for the values that name the coupling", "program": "dft", "known_error": "In our tests on nine magnetic oxides of copper, HSE06's gap was always wider than the measured one, by 1.4 eV on average."}, "notes": ["Whether the gap is direct is left open, since the calculated cell is nearly 2 copies of a smaller one, whose bands it folds together.", "Excitations within a partly filled d shell can absorb light far below this gap.", "That is with the moments along c, and is only an estimate, since a magnet's band edges may be other states in the two methods.", "The remaining notes are on the crystal's structure and ground state.", "r²SCAN can choose the wrong magnetic order, or give one to a crystal that really has none."], "values": {"band_gap_eV": 3.23, "gap_type": null, "least_direct_gap_eV": null, "band_gap_with_spin_orbit_eV": 3.23, "sizes_of_the_largest_moments_within_atomic_spheres_μB": {"Cu": 0.75}}, "measured": ["Measured on CuTa2O6 (phase not stated): band gap 2.4 eV."], "structure": {"cell": {"a": 7.5, "b": 7.531, "c": 15.042}, "sites": [["Cu", "1a", 0, 0, 0], ["Cu", "1b", 0.5, 0, 0], ["Cu", "1c", 0, 0, 0.5], ["Cu", "1g", 0, 0.5, 0.5], ["Cu", "2r", 0, 0.5, 0.2513], ["Cu", "2s", 0.5, 0, 0.2478], ["Ta", "8A", 0.2508, 0.256, 0.1255], ["Ta", "8A", 0.2557, 0.249, 0.3762], ["O", "4u", 0, 0.1783, 0.404], ["O", "4u", 0, 0.1811, 0.0941], ["O", "4v", 0.5, 0.2969, 0.1483], ["O", "4v", 0.5, 0.3076, 0.3523], ["O", "4w", 0.3061, 0, 0.1611], ["O", "4w", 0.3098, 0, 0.3396], ["O", "4x", 0.184, 0.5, 0.4069], ["O", "4x", 0.205, 0.5, 0.0965], ["O", "4y", 0.3137, 0.184, 0], ["O", "4z", 0.2998, 0.2038, 0.5], ["O", "8A", 0.18, 0.3108, 0.2506]], "relaxed_in": "r²SCAN", "starting_structure": "a calculated one from the Materials Project"}, "ground_state": {"method": "r²SCAN", "program": "dft", "energy_above_hull_meV_per_atom": 5, "band_gap_eV": 1.15, "band_gap_with_spin_orbit_eV": 1.14, "magnetic_order": "ferrimagnetic"}, "notes_on_the_results": {"notes": ["Spin–orbit coupling doesn't change the gap in r²SCAN on this structure, and so is taken not to change HSE06's."]}, "run_times": {"this_property": ["HSE06 single point (72 atoms, 8 k-points, spin-polarised): 2.4 min on 32 vCPUs (Intel Xeon)."]}}